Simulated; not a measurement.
{"material": "amorphous SiO₂/largely crystalline HfO₂ with an oxide layer of 75% Zr and 25% Ta", "family": "dipole layers between amorphous silica and largely crystalline hafnia", "design": {"dopant": "Zr", "codopant": "Ta", "share": 25}, "added_cations_1e14_per_cm2": {"Ta": 1.81, "Zr": 5.44}, "method": "Learned potentials made this structure. NEP89 quenched the two films, and PET-MAD relaxed them, and then, with every mass set to 25 u, melted the middle of the stack at 5000 K, held it at 3200 K for 4.5 ps, cooled it to 1400 K in 9 ps and then to 100 K, and relaxed it. r²SCAN at 500 eV (PAW, Γ point, dipole correction) then relaxed it for up to 12 steps, towards 0.12 eV/Å. Atoms tagged 0 stayed where the potentials put them, and those tagged 2 moved as one body. The undoped stacks' and crystalline oxides' values were calculated beforehand in the DFT code, with the same PAW files. A threshold shift is the vacuum step of a blank, which is the same stack with a layer of HfO₂, less this stack's.", "check_against_measurements": "This method missed its check: for six elements, differences between mean shifts were 0.32 V off, where 0.25 was allowed and predicting no change gives 0.44. That supports a large change's direction, and not its size. The other quantities are unchecked. No measured shift was compared for Zr.", "limits": "There is no silicon channel, gate metal or fixed charge, and the layer was put at the interface by hand. The potentials have no explicit long-range electrostatics. PET-MAD's energies favour large dipoles more than r²SCAN's do, so it probably exaggerates differences between layers. The slab's free faces can set its gap. The melt's height is fixed by an assumed volume for each oxide, which the added thickness mostly repeats.", "note": "This is one small glass. Its step scatters from glass to glass by 0.6 to 1.2 V, depending on the layer, so only the mean of many is a prediction. A state's shares are as the DFT code divides it among the atoms, and another division would give other shares.", "zero_of_the_shifts": "The blank only adds HfO₂ to HfO₂, which should shift nothing, yet its vacuum step lies 0.26 ± 0.05 V from that of the stack with no layer, for an unknown cause. So the zero of these shifts is unsure by about that much, and those from the blank were mostly more negative than the measured ones. This layer's mean shift is negative from the blank and positive from the stack with no layer, so the calculation doesn't show which way it moves a threshold.", "threshold_shift_of_all_cells_V": {"mean": -0.126, "standard_error": 0.059, "cells": 127, "mean_from_the_stack_with_no_layer": 0.139}, "r2SCAN": {"vacuum_step_hafnia_less_silica_eV": -0.872, "slab_gap_eV": 4.065, "highest_filled_state_shares": {"O": 0.94, "Si": 0.0, "Hf": 0.06, "Zr": 0.0, "Ta": 0.0}, "lowest_empty_state_shares": {"O": 0.37, "Si": 0.01, "Hf": 0.06, "Zr": 0.38, "Ta": 0.18}, "threshold_shift_V": -0.126, "largest_force_left_eV_per_angstrom": 0.118, "dopants": {"Ta": {"effective_coordination_number": 5.18, "oxygen_bond_angstrom": 1.941, "share_of_its_oxygens_on_Si": 0.09, "share_of_its_oxygens_on_Hf": 0.45}, "Zr": {"effective_coordination_number": 5.09, "oxygen_bond_angstrom": 2.059, "share_of_its_oxygens_on_Si": 0.19, "share_of_its_oxygens_on_Hf": 0.58}}, "Si_O_Si_bridges": 45, "oxygens_on_one_Si": 6, "O_O_bonds": 0}, "structure_from_the_learned_potentials": {"cell_angstrom": [10.5, 10.5, 30.0], "elements": "O O Si Si Si Si O Si O O O Si O O O O O O O O Si Si Si Si O O O O O O O Si O O O O O O Si O Si O O O Si Si Si Si O O Si Si Si O O O Si O O O O O O Si Si Si O O O O O O Hf O O O Hf O Hf O O Hf Hf O Hf O O O O Hf O Hf Hf O O O O O O O O O O O O O O O O Hf O O Hf Hf O Hf O O O O Hf Hf Hf O Hf Hf Hf Hf O O O O O O Hf O O O O Hf Hf O O Hf Zr O O O Zr Ta O O Ta O Zr O Zr O O O O O O O O O Zr Zr O", "tags": "0100001111100111010100100100001000100110110110111110111110110001001100001121112222212221222111221122212121111112122221121212122112112221121121211111111111111111111111111", "positions_angstrom": [[1.488, 1.186, 7.26], [3.953, 1.529, 10.194], [5.208, 3.607, 6.604], [2.001, 6.512, 8.825], [0.108, 1.765, 7.955], [2.524, 10.424, 7.034], [0.459, 3.746, 11.369], [8.301, 1.09, 12.236], [3.387, 3.531, 11.616], [4.345, 1.452, 12.85], [7.197, 2.298, 12.317], [10.142, 4.735, 8.255], [2.964, 9.984, 8.553], [9.528, 8.72, 10.751], [3.939, 9.528, 10.66], [2.334, 1.234, 17.325], [0.076, 7.246, 5.461], [7.473, 5.834, 18.591], [6.92, 10.474, 6.473], [5.679, 9.477, 13.146], [5.449, 0.636, 6.807], [6.545, 5.991, 6.746], [4.334, 4.78, 11.974], [3.738, 6.014, 6.469], [5.057, 3.62, 8.221], [6.731, 3.857, 10.213], [7.717, 6.801, 5.99], [5.443, 2.107, 6.128], [2.614, 6.814, 5.637], [1.752, 9.341, 6.103], [2.522, 7.16, 10.17], [5.653, 4.68, 9.284], [9.348, 0.839, 7.446], [1.266, 7.563, 7.829], [6.754, 8.453, 10.838], [9.539, 5.99, 7.434], [3.376, 6.123, 8.054], [4.379, 7.564, 12.029], [9.815, 4.861, 11.098], [9.103, 8.836, 6.576], [5.91, 8.188, 12.232], [0.252, 1.745, 9.577], [10.342, 3.314, 7.474], [9.808, 1.584, 12.083], [7.08, 3.838, 11.792], [9.23, 7.217, 6.39], [3.406, 1.938, 11.662], [8.226, 7.549, 14.011], [4.669, 5.332, 10.436], [9.244, 4.587, 9.597], [0.492, 2.137, 11.144], [4.172, 0.146, 9.432], [3.076, 8.239, 11.232], [8.518, 4.604, 12.093], [10.424, 6.344, 11.295], [1.544, 8.46, 11.962], [10.469, 7.887, 11.818], [7.96, 9.428, 8.67], [1.844, 1.487, 11.726], [7.898, 0.272, 10.908], [6.523, 4.466, 6.178], [3.907, 4.44, 6.041], [3.986, 0.092, 6.287], [8.051, 9.292, 10.282], [1.427, 7.761, 6.212], [8.323, 10.082, 7.244], [5.822, 4.467, 12.591], [3.485, 5.347, 13.256], [5.176, 6.732, 6.279], [1.083, 5.178, 8.865], [6.45, 5.825, 8.397], [5.37, 0.556, 8.426], [7.567, 1.827, 20.432], [4.069, 3.114, 18.68], [7.516, 4.266, 22.717], [0.41, 0.539, 18.726], [5.734, 9.681, 19.445], [9.165, 5.638, 20.84], [7.516, 8.046, 24.096], [0.521, 6.8, 22.514], [4.016, 4.271, 22.726], [5.766, 5.382, 23.0], [4.014, 8.049, 24.102], [9.136, 8.162, 20.474], [5.766, 0.138, 23.008], [0.516, 4.27, 22.726], [9.266, 1.501, 24.489], [4.318, 0.502, 18.703], [2.265, 1.505, 24.496], [4.016, 2.801, 24.12], [5.766, 1.503, 24.486], [0.419, 6.97, 20.308], [7.467, 6.971, 20.376], [2.274, 6.184, 20.768], [2.266, 9.198, 24.533], [2.266, 3.95, 24.539], [4.592, 0.631, 15.597], [8.205, 3.274, 14.788], [9.262, 3.946, 24.538], [0.519, 9.524, 22.716], [4.008, 1.552, 22.533], [0.877, 8.678, 19.373], [2.264, 6.755, 24.479], [0.825, 3.621, 15.749], [7.514, 1.548, 22.531], [2.247, 2.909, 20.739], [0.025, 6.005, 18.667], [5.78, 5.559, 20.774], [7.807, 8.671, 15.101], [5.71, 4.258, 18.966], [9.334, 0.433, 20.871], [4.004, 6.8, 22.516], [9.357, 9.699, 19.19], [0.518, 8.048, 24.101], [5.768, 9.194, 24.528], [2.266, 0.144, 23.014], [7.516, 9.52, 22.71], [9.032, 9.091, 17.213], [5.837, 3.441, 16.875], [4.014, 9.525, 22.716], [2.323, 9.984, 18.605], [0.516, 2.801, 24.121], [3.904, 1.892, 20.391], [9.267, 6.751, 24.468], [0.537, 1.971, 16.928], [9.266, 5.381, 23.0], [2.266, 5.388, 23.005], [4.147, 6.861, 20.412], [7.196, 8.344, 18.771], [5.769, 3.947, 24.539], [9.28, 2.961, 20.604], [2.368, 0.356, 20.641], [5.764, 6.754, 24.467], [0.518, 1.553, 22.533], [7.516, 2.799, 24.117], [4.405, 5.915, 18.602], [5.71, 0.435, 20.956], [9.265, 9.191, 24.526], [3.88, 8.452, 19.143], [0.579, 1.909, 20.381], [9.267, 0.138, 23.009], [8.509, 6.349, 15.116], [7.514, 6.794, 22.512], [4.09, 2.083, 16.827], [9.654, 4.607, 14.998], [8.056, 0.31, 13.61], [9.006, 1.551, 17.152], [7.024, 1.156, 15.778], [3.824, 7.335, 17.16], [7.639, 2.824, 16.589], [0.111, 0.627, 15.442], [0.724, 5.28, 13.918], [2.387, 4.76, 14.738], [5.786, 8.147, 20.814], [7.61, 7.494, 16.987], [9.612, 7.928, 13.222], [9.347, 4.435, 19.04], [5.781, 2.927, 20.533], [0.379, 3.13, 18.649], [2.795, 6.048, 15.969], [6.961, 7.208, 13.044], [3.368, 3.269, 15.396], [5.706, 7.64, 16.578], [7.478, 0.306, 19.09], [8.972, 4.306, 16.921], [7.534, 3.16, 18.717], [5.742, 0.691, 14.046], [8.81, 0.001, 15.632], [2.627, 8.849, 16.992]]}, "structure_after_r2SCAN": {"cell_angstrom": [10.5, 10.5, 30.0], "elements": "O O Si Si Si Si O Si O O O Si O O O O O O O O Si Si Si Si O O O O O O O Si O O O O O O Si O Si O O O Si Si Si Si O O Si Si Si O O O Si O O O O O O Si Si Si O O O O O O Hf O O O Hf O Hf O O Hf Hf O Hf O O O O Hf O Hf Hf O O O O O O O O O O O O O O O O Hf O O Hf Hf O Hf O O O O Hf Hf Hf O Hf Hf Hf Hf O O O O O O Hf O O O O Hf Hf O O Hf Zr O O O Zr Ta O O Ta O Zr O Zr O O O O O O O O O Zr Zr O", "tags": "0100001111100111010100100100001000100110110110111110111110110001001100001121112222212221222111221122212121111112122221121212122112112221121121211111111111111111111111111", "positions_angstrom": [[1.488, 1.186, 7.26], [3.929, 1.548, 10.15], [5.208, 3.607, 6.604], [2.001, 6.512, 8.825], [0.108, 1.765, 7.955], [2.524, 10.424, 7.034], [0.456, 3.813, 11.358], [8.31, 1.17, 12.166], [3.421, 3.593, 11.56], [4.391, 1.529, 12.784], [7.214, 2.377, 12.301], [10.142, 4.735, 8.255], [2.964, 9.984, 8.553], [9.532, 8.803, 10.722], [3.935, 9.552, 10.659], [2.366, 1.511, 17.181], [0.076, 7.246, 5.461], [7.528, 6.12, 18.43], [6.92, 10.474, 6.473], [5.641, 9.546, 13.138], [5.449, 0.636, 6.807], [6.545, 5.991, 6.746], [4.343, 4.852, 11.93], [3.738, 6.014, 6.469], [5.057, 3.62, 8.221], [6.731, 3.875, 10.213], [7.717, 6.801, 5.99], [5.443, 2.107, 6.128], [2.614, 6.814, 5.637], [1.752, 9.341, 6.103], [2.528, 7.168, 10.165], [5.653, 4.68, 9.284], [9.348, 0.839, 7.446], [1.266, 7.563, 7.829], [6.748, 8.548, 10.836], [9.539, 5.99, 7.434], [3.376, 6.123, 8.054], [4.389, 7.606, 12.006], [9.814, 4.926, 11.072], [9.103, 8.836, 6.576], [5.894, 8.27, 12.22], [0.275, 1.778, 9.57], [10.342, 3.314, 7.474], [9.82, 1.643, 12.039], [7.081, 3.914, 11.791], [9.23, 7.217, 6.39], [3.425, 2.001, 11.618], [8.225, 7.711, 13.962], [4.693, 5.392, 10.403], [9.236, 4.603, 9.587], [0.514, 2.202, 11.126], [4.172, 0.146, 9.432], [3.074, 8.26, 11.22], [8.513, 4.702, 12.065], [10.401, 6.42, 11.228], [1.546, 8.508, 11.923], [10.471, 7.956, 11.776], [7.96, 9.428, 8.67], [1.861, 1.567, 11.723], [7.899, 0.368, 10.834], [6.523, 4.466, 6.178], [3.907, 4.44, 6.041], [3.986, 0.092, 6.287], [8.05, 9.359, 10.274], [1.427, 7.761, 6.212], [8.323, 10.082, 7.244], [5.821, 4.545, 12.582], [3.46, 5.48, 13.141], [5.176, 6.732, 6.279], [1.083, 5.178, 8.865], [6.45, 5.825, 8.397], [5.37, 0.556, 8.426], [7.611, 2.137, 20.28], [4.121, 3.423, 18.527], [7.554, 4.6, 22.558], [0.452, 0.825, 18.58], [5.772, 9.978, 19.302], [9.202, 5.951, 20.681], [7.555, 8.381, 23.937], [0.56, 7.134, 22.356], [4.055, 4.606, 22.568], [5.805, 5.716, 22.842], [4.053, 8.384, 23.943], [9.182, 8.471, 20.348], [5.805, 0.472, 22.85], [0.555, 4.605, 22.568], [9.304, 1.835, 24.33], [4.356, 0.809, 18.56], [2.304, 1.84, 24.337], [4.054, 3.136, 23.961], [5.805, 1.837, 24.328], [0.456, 7.268, 20.162], [7.51, 7.276, 20.235], [2.314, 6.496, 20.617], [2.305, 9.532, 24.374], [2.305, 4.284, 24.381], [4.65, 0.84, 15.546], [8.284, 3.451, 14.658], [9.301, 4.28, 24.379], [0.558, 9.859, 22.558], [4.047, 1.886, 22.374], [0.915, 8.973, 19.237], [2.303, 7.089, 24.321], [0.865, 3.871, 15.614], [7.553, 1.882, 22.372], [2.291, 3.227, 20.559], [0.089, 6.285, 18.523], [5.829, 5.875, 20.609], [7.841, 8.867, 15.02], [5.753, 4.557, 18.819], [9.371, 0.757, 20.713], [4.043, 7.135, 22.357], [9.399, 9.994, 19.065], [0.557, 8.382, 23.942], [5.807, 9.528, 24.369], [2.305, 0.478, 22.855], [7.555, 9.855, 22.551], [9.095, 9.343, 17.102], [5.897, 3.666, 16.709], [4.053, 9.859, 22.558], [2.354, 10.273, 18.459], [0.555, 3.135, 23.962], [3.948, 2.203, 20.242], [9.306, 7.085, 24.31], [0.564, 2.217, 16.794], [9.305, 5.716, 22.842], [2.304, 5.722, 22.846], [4.184, 7.166, 20.255], [7.255, 8.646, 18.66], [5.808, 4.282, 24.38], [9.321, 3.283, 20.46], [2.403, 0.678, 20.493], [5.803, 7.088, 24.308], [0.556, 1.887, 22.375], [7.555, 3.133, 23.958], [4.452, 6.218, 18.452], [5.744, 0.753, 20.794], [9.304, 9.525, 24.367], [3.896, 8.755, 19.002], [0.628, 2.218, 20.228], [9.306, 0.472, 22.851], [8.5, 6.539, 15.085], [7.553, 7.128, 22.354], [4.134, 2.342, 16.715], [9.673, 4.842, 14.877], [8.069, 0.37, 13.519], [9.049, 1.764, 17.038], [7.086, 1.361, 15.657], [3.842, 7.643, 17.015], [7.691, 3.039, 16.458], [0.157, 0.876, 15.302], [0.737, 5.56, 13.83], [2.387, 4.997, 14.666], [5.816, 8.46, 20.666], [7.642, 7.762, 16.898], [9.616, 8.034, 13.172], [9.396, 4.73, 18.891], [5.827, 3.251, 20.389], [0.412, 3.411, 18.492], [2.85, 6.316, 15.841], [6.96, 7.307, 13.03], [3.395, 3.506, 15.283], [5.736, 7.954, 16.502], [7.511, 0.606, 18.95], [9.022, 4.516, 16.784], [7.571, 3.434, 18.564], [5.778, 0.791, 13.991], [8.877, 0.215, 15.525], [2.644, 9.153, 16.839]]}, "run_times": ["melt and quench of 2 cells with the learned potential PET-MAD, 64 runs (169 atoms): 3,575 to 5,745 s each on 4 vCPUs (AMD EPYC).", "r²SCAN relaxation, 128 runs (169 atoms): 101 to 1,097 s each on 16 vCPUs (AMD EPYC, Intel Xeon).", "HSE06 single point, 4 runs (169 atoms): 649 to 826 s each on 16 vCPUs (AMD EPYC, Intel Xeon)."]}